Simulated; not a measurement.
{"formula": "Ca2(BO3)Cl", "space_group": "P2_1/c", "property": "effective masses", "method": {"name": "r²SCAN without spin–orbit coupling or phonons, as the bare bands' conductivity masses, averaged over each edge's carriers at 300 K", "program": "The DFT code and BoltzTraP2 26.3.1", "known_error": "We have no test on bands as narrow as its holes', whose masses depend strongly on the functional, and whose real carriers often hop as small polarons, while in our tests the electrons' masses of 12 semiconductors were 8% off HSE06's."}, "notes": ["A carrier's mass is the harmonic mean over directions.", "The distance to the next band is the least at one k-point, among the states within 0.1 eV of the edge.", "Coordinates of k are in the reciprocal axes of the conventional cell.", "The remaining notes are on the crystal's structure and ground state.", "The gap in r²SCAN is typically 20 to 30% too narrow, by our tests."], "structure": {"cell": {"a": 3.937, "b": 8.69, "c": 12.383, "beta": 100.43}, "sites": [["Ca", "4e", 0.1703, 0.1205, 0.1169], ["Ca", "4e", 0.2049, 0.6179, 0.1389], ["B", "4e", 0.2095, 0.1337, 0.8442], ["O", "4e", 0.0166, 0.1403, 0.9273], ["O", "4e", 0.2761, 0.2299, 0.2954], ["O", "4e", 0.3013, 0.5098, 0.3117], ["Cl", "4e", 0.3033, 0.6267, 0.9119]], "relaxed_in": "r²SCAN", "starting_structure": "a measured one from the Crystallography Open Database"}, "values": {"electron_mass_mₑ": 0.51, "electron_masses_by_direction_mₑ": {"at 2° from the normal to the bc plane": 0.44, "across that direction": 0.56}, "electron_density_of_states_mass_mₑ": 0.51, "effective_density_of_conduction_states_at_300_K_per_cm3": 9e+18, "conduction_bottom_at": "Γ", "distance_to_the_next_conduction_band_eV": 0.33, "hole_mass_mₑ": 5.6, "hole_masses_by_direction_mₑ": {"along b": 3.1, "normal to the ab plane": 9.1, "along a": 9.7}, "hole_density_of_states_mass_mₑ": 6.0, "effective_density_of_valence_states_at_300_K_per_cm3": 3.7e+20, "valence_top_at": "zone-boundary point k = (0.5, 0, 0)", "distance_to_the_next_valence_band_eV": 0.0}, "ground_state": {"method": "r²SCAN", "program": "dft", "energy_above_hull_meV_per_atom": 0, "magnetic_order": "none"}, "run_times": {"this_property": ["r²SCAN single point with band energies, 5 runs (28 atoms, 24 k-points): from 15 s (bands at 48 k-points) to 65 s (bands at 292 k-points) on 16 vCPUs (AMD EPYC), summing to 3.7 min.", "BoltzTraP2, band interpolation and Boltzmann transport (28 atoms, 8 bands, 551 irreducible k-points): 4 s on 4 vCPUs (Intel Xeon).", "Together these used 60 vCPU-minutes."]}}